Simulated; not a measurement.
{"formula": "LaAs", "space_group": "Fm-3m", "property": "Raman spectrum", "method": {"name": "harmonic modes at Γ, from force constants by displacements in r²SCAN+rVV10", "program": "The DFT code, with our own scripts for the modes and their symmetries", "known_error": "In our tests on 8 metals, half of 23 measured Raman lines were met within 2.1%, but three were 13 to 15% off."}, "notes": ["The k-points can move a metal's low modes far: in our tests a denser mesh raised one by half in one metal, and made a large imaginary one real in another."], "caution": "The crystal's structure or ground state is in some doubt; see the notes after the results.", "structure": {"cell": {"a": 6.176}, "sites": [["La", "4a", 0, 0, 0], ["As", "4b", 0.5, 0.5, 0.5]], "relaxed_in": "r²SCAN+rVV10", "starting_structure": "a measured one from the Crystallography Open Database"}, "values": {"lines_allowed_by_symmetry": 0, "strongest_line_cm-1": null, "strongest_line_percent_of_area": null, "strongest_line_efficiency_1e-9_per_cm_per_sr": 0, "total_efficiency_1e-9_per_cm_per_sr": 0, "lines": [], "optical_modes_by_where_symmetry_allows_them": {"infrared": "T1u"}}, "ground_state": {"method": "r²SCAN+rVV10", "program": "dft", "energy_above_hull_meV_per_atom": 0, "magnetic_order": "none"}, "notes_on_the_results": {"notes": ["There is no first-order Raman line. Weaker scattering by pairs of phonons isn't calculated.", "A separate calculation of its harmonic spectrum, by frozen waves, found no imaginary mode at its own wavevectors.", "The remaining notes are on the crystal's structure and ground state.", "The ground state's bands, in r²SCAN+rVV10, touch or overlap only slightly, and that functional can close a real gap."]}, "run_times": {"this_property": ["r²SCAN+rVV10 finite-difference Γ-point phonons with their ground state (2 atoms, 15×15×15 k-mesh): 19 s on 16 vCPUs (AMD EPYC)."]}}